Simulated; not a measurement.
{"formula": "Mg3Au6In", "space_group": "P2_1/m", "property": "Mössbauer parameters", "of": {"nucleus": "197Au"}, "method": {"name": "r²SCAN", "program": "dft", "known_error": "Those of linear gold(I) were 11 to 38% too small, and those of square-planar gold(III) up to 1.9 mm/s off, most of all where the measured one is near zero."}, "notes": ["Spin–orbit coupling is left out, which can move the gradients at and beside Au and In. In our tests it moved some heavy elements' by next to nothing, and Bi's in Bi₂Se₃ by over half.", "Where the asymmetry is near 1, the signs and Vzz's axis say little.", "The line was fitted to shifts from −1.47 to +2.45 mm/s, so one outside that range may be further off."], "caution": "Some of these results are doubtful; see the notes after them.", "structure": {"cell": {"a": 7.911, "b": 4.744, "c": 10.171, "beta": 109.92}, "sites": [["Mg", "2e", 0.0467, 0.25, 0.3797], ["Mg", "2e", 0.2692, 0.25, 0.9837], ["Mg", "2e", 0.8561, 0.25, 0.7885], ["Au", "2e", 0.1405, 0.25, 0.6833], ["Au", "2e", 0.3511, 0.25, 0.2772], ["Au", "2e", 0.5595, 0.25, 0.8791], ["Au", "2e", 0.6698, 0.25, 0.1735], ["Au", "2e", 0.7666, 0.25, 0.4887], ["Au", "2e", 0.9746, 0.25, 0.0801], ["In", "2e", 0.4468, 0.25, 0.5881]], "relaxed_in": "r²SCAN", "starting_structure": "a calculated one from the Alexandria database"}, "values": {"sites": {"Au1": {"isomer_shift_mm_per_s": null, "quadrupole_splitting_mm_per_s": 1.05, "Vzz_1e21_V_per_m2": 9.08, "asymmetry": 0.77, "Vzz_axis": "at 85° to its shortest bond (to Mg)"}, "Au2": {"isomer_shift_mm_per_s": null, "quadrupole_splitting_mm_per_s": -0.78, "Vzz_1e21_V_per_m2": -6.49, "asymmetry": 0.94, "Vzz_axis": "at 57° to its shortest bond (to Mg)"}, "Au3": {"isomer_shift_mm_per_s": null, "quadrupole_splitting_mm_per_s": 0.84, "Vzz_1e21_V_per_m2": 7.49, "asymmetry": 0.61, "Vzz_axis": "along a"}, "Au4": {"isomer_shift_mm_per_s": null, "quadrupole_splitting_mm_per_s": 0.2, "Vzz_1e21_V_per_m2": 1.79, "asymmetry": 0.66, "Vzz_axis": "towards a neighbouring Au"}, "Au5": {"isomer_shift_mm_per_s": null, "quadrupole_splitting_mm_per_s": -1.1, "Vzz_1e21_V_per_m2": -9.65, "asymmetry": 0.66, "Vzz_axis": "at 74° to its shortest bond (to Mg)"}, "Au6": {"isomer_shift_mm_per_s": null, "quadrupole_splitting_mm_per_s": -0.47, "Vzz_1e21_V_per_m2": -4.25, "asymmetry": 0.55, "Vzz_axis": "at 85° to its shortest bond (to Mg)"}}}, "ground_state": {"method": "r²SCAN", "program": "dft", "energy_above_hull_meV_per_atom": 25, "magnetic_order": "none"}, "notes_on_the_results": {"notes": ["The parameters are for atoms at rest. Velocities are for the γ ray of 77.3 keV. The splitting has the sign of eQVzz, for the ground level's tabulated quadrupole moment Q of +547 mb (Stone, IAEA, INDC(NDS)-0833, 2021). A site's number counts its element's sites in the structure's order.", "At Au1 the isomer shift comes out as +2.98 mm/s.", "At Au1, a coarser mesh of k-points changes the quadrupole splitting by 0.05 mm/s.", "At Au2 the isomer shift comes out as +3.03 mm/s.", "At Au2, a coarser mesh of k-points changes the quadrupole splitting by 0.05 mm/s.", "At Au3 the isomer shift comes out as +2.37 mm/s.", "At Au3, a coarser mesh of k-points changes the quadrupole splitting by 0.07 mm/s.", "At Au4 the isomer shift comes out as +0.86 mm/s.", "At Au4, a coarser mesh of k-points changes the quadrupole splitting by 0.03 mm/s.", "At Au5 the isomer shift comes out as +3.17 mm/s.", "At Au6 the isomer shift comes out as +3.16 mm/s.", "At Au6, a coarser mesh of k-points changes the quadrupole splitting by 0.09 mm/s.", "By Löwdin's projections in the DFT code, Au1's d orbitals hold 9.80 electrons, and dxy + dx²−y² − (dxz + dyz)/2 − dz² is 0.00, with z along the axis of Vzz; Au3's d orbitals hold 9.79 electrons, and dxy + dx²−y² − (dxz + dyz)/2 − dz² is −0.03, with z along the axis of Vzz; Au5's d orbitals hold 9.77 electrons, and dxy + dx²−y² − (dxz + dyz)/2 − dz² is −0.01, with z along the axis of Vzz. These counts move charge from anions to cations, so they compare only between sites with like neighbours, and to about 0.03 electron. A positive imbalance makes Vzz more positive, but uneven p orbitals, which aren't counted, often outweigh it.", "The isomer shift is against a source in Pt, from the density at the nucleus by a straight line that is fitted to the measured shifts of 12 sites. It misses those by nearly a fifth of their range, so the shift isn't given as a value."]}, "run_times": {"this_property": ["r²SCAN single point with electric field gradients (20 atoms, 528 k-points): 41 s on 16 vCPUs (Intel Xeon).", "r²SCAN single point with electric field gradients on a coarser k-mesh as a check (20 atoms, 240 k-points): 1.7 min on 4 vCPUs (Intel Xeon).", "r²SCAN single point (20 atoms, 270 k-points): 46 s on 16 vCPUs (Intel Xeon).", "Together these used 30 vCPU-minutes."]}}